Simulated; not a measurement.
{"formula": "Ca5Ni15B4", "space_group": "P6_3/mmc", "property": "surface energy and work function", "of": {"face": "(0 0 0 1)", "termination": "half a plane of Ni, with Ca at 0.51 Å, 3 Ni at 2.15 Å, 2 B at 3.52 Å, Ca at 3.62 Å, 3 Ni at 4.90 Å, CaNi2 at 6.90 Å, 3 Ni at 8.89 Å, Ca at 10.17 Å, 2 B at 10.27 Å, 3 Ni at 11.64 Å, Ca at 13.28 Å, Ni at 13.79 Å, Ca at 14.30 Å, 3 Ni at 15.95 Å and 2 B at 17.31 Å beneath it as cut"}, "method": {"name": "r²SCAN on a slab", "program": "dft", "known_error": "In our r²SCAN tests, work functions were 0.2 eV too low on average and up to 0.7 (37 faces of 16 crystals), and five elements' mean surface energies within 21% of measurement; compounds' are untested."}, "notes": ["The slab has no spin, so any moment that Ni would take up at the face is left out.", "The surface stress is rough: in our test on one face of a metal, it went from 0.8 to 1.9 N/m with the mesh and the thickness.", "The cut leaves half of one plane on each side, and a face that ends in a whole plane can have very different values.", "The cut breaks 40.8 Ca–Ni (2.96 to 3.05 Å), 13.6 Ca–Ca (3.09 Å) and 13.6 Ni–Ni (2.59 Å) bonds per nm², for the two new faces together.", "The slab is bare and stoichiometric. A learned potential (PET-OMat) chose its cut and starting positions, from which r²SCAN relaxed it. A reconstruction may have been missed, and no other thickness was tried."], "values": {"surface_energy_J_per_m2": 1.28, "work_function_eV": 2.63, "tensile_surface_stress_averaged_over_directions_N_per_m": 2.2, "outer_atoms_move_out_from_slab_middle_A": {"Ni": -0.31}}, "structure": {"cell": {"a": 5.05, "c": 27.585}, "sites": [["Ca", "2c", "1/3", "2/3", 0.25], ["Ca", "4f", "1/3", "2/3", 0.0185], ["Ca", "4f", "1/3", "2/3", 0.1313], ["Ni", "2a", 0, 0, 0], ["Ni", "2b", 0, 0, 0.25], ["Ni", "2d", "1/3", "2/3", 0.75], ["Ni", "12k", 0.1639, 0.3278, 0.578], ["Ni", "12k", 0.1673, 0.3346, 0.6777], ["B", "4e", 0, 0, 0.1284], ["B", "4f", "1/3", "2/3", 0.6267]], "relaxed_in": "r²SCAN", "starting_structure": "a measured one from the Crystallography Open Database", "slab": {"atoms": 96, "thickness_A": 27.6, "surface_cell": {"a": 5.05, "b": 8.75, "gamma": 90.0}}}, "ground_state": {"method": "r²SCAN", "program": "dft", "energy_above_hull_meV_per_atom": 0, "magnetic_order": "none"}, "notes_on_the_results": {"notes": ["Another cut of this face gives 1.31 J/m², as the mean of its two sides."]}, "run_times": {"this_property": ["The learned potential PET-OMat, first guess at the structure, which DFT may not use (48 atoms): 11 s on 4 vCPUs (Intel Xeon).", "The learned potential PET-OMat, screening and relaxations of candidate slabs, 6 runs: from 7 s (at most 112 atoms) to 3.3 min (at most 144 atoms, 4 faces) on 16 vCPUs (AMD EPYC), summing to 9.1 min.", "r²SCAN relaxation in a fixed cell, 5 runs (cell with vacuum): from 1.7 min (48 atoms, 64 k-points, 4 steps) to 23 min (144 atoms, 16 k-points, 5 steps) on 16 vCPUs (Intel Xeon), summing to 57 min.", "r²SCAN single point, 9 runs: from 48 s (48 atoms, 363 k-points) to 20 min (144 atoms, 22 k-points, cell with vacuum) on 16 vCPUs (Intel Xeon), summing to 59 min.", "Together these used 33 vCPU-hours.", "These runs were for 5 cuts of its faces together."]}}